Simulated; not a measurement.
{"formula": "K3AlF6", "space_group": "I4/m", "property": "relaxed structure and ground state", "method": {"name": "LAK", "program": "VASP 6.6.1", "in_general": "The crystal is relaxed with density functional theory in VASP, a plane-wave PAW code, using LAK, a meta-GGA functional, with spin. DFT starts from a learned potential's guess (PET-MAD or PET-OMat) where that lies near the starting structure, and from the starting structure too where the guess goes far. A few collinear magnetic orders are tried wherever a moment survives, and the relaxation keeps the starting symmetry unless such an order lowers it. All this is at 0 K, for perfectly ordered crystals, without zero-point energy, spin–orbit coupling, a Hubbard U or long-range dispersion forces. VASP gives the energies, forces and stresses, and our own optimiser moves the atoms and the cell, with the stress corrected for the finite cutoff.", "caveats": ["This is β-K₃AlF₆, which is stable only when hot. The form at room temperature is a far larger superstructure, with other rotations of the AlF₆ octahedra."]}, "structure": {"cell": {"a": 13.174, "c": 8.524}, "sites": [["K", "2a", 0, 0, 0], ["K", "4d", 0, 0.5, 0.25], ["K", "8h", 0.2372, 0.4114, 0], ["K", "16i", 0.1063, 0.2155, 0.2268], ["Al", "2b", 0, 0, 0.5], ["Al", "8h", 0.0917, 0.695, 0], ["F", "4e", 0, 0, 0.2895], ["F", "8h", 0.0401, 0.3488, 0], ["F", "8h", 0.0448, 0.8228, 0], ["F", "8h", 0.1356, 0.5674, 0], ["F", "8h", 0.2214, 0.7444, 0], ["F", "8h", 0.3752, 0.562, 0], ["F", "16i", 0.0934, 0.697, 0.2137]], "relaxed_in": "LAK", "starting_structure": "a calculated one from the Materials Project", "before_relaxation": {"space_group": "I4/m", "cell": {"a": 13.239, "c": 8.56}, "sites": [["K", "2a", 0, 0, 0], ["K", "4d", 0, 0.5, 0.25], ["K", "8h", 0.2368, 0.412, 0], ["K", "16i", 0.1064, 0.2148, 0.226], ["Al", "2b", 0, 0, 0.5], ["Al", "8h", 0.0927, 0.6957, 0], ["F", "4e", 0, 0, 0.2902], ["F", "8h", 0.0385, 0.3467, 0], ["F", "8h", 0.0479, 0.8236, 0], ["F", "8h", 0.1353, 0.5682, 0], ["F", "8h", 0.2222, 0.7432, 0], ["F", "8h", 0.3762, 0.5618, 0], ["F", "16i", 0.0942, 0.6976, 0.2126]]}}, "values": {"volume_Å3_per_atom": 14.79, "density_g_per_cm3": 2.9, "formation_energy_eV_per_atom": -3.523, "band_gap_eV": 7.47, "least_direct_gap_eV": 7.47, "magnetic_order": "none"}, "notes_on_the_results": {"notes": ["Relaxed K₃AlF₆: space group I4/m, 50 atoms in the primitive cell, 14.79 Å³ per atom, 2.90 g/cm³", "Neighbours: K1 has 6 F (4 at 2.41 and 2 at 2.47 Å) [KF₆ octahedron]. K2 has 12 F (4 at 2.89, 4 at 2.92 and 4 at 2.96 Å) [KF₁₂ cuboctahedron]. K3 has 7 F at 2.45 to 2.72 Å [distorted KF₇ pentagonal bipyramid]. K4 has 11 F at 2.68 to 3.21 Å. Al1 and Al2 have 6 F at 1.78 to 1.84 Å [AlF₆ octahedron]. F1 and F4 have 1 Al at 1.78 to 1.79 Å and 5 K (1 at 2.45 to 2.47 and 4 at 2.92 to 3.21 Å). F2 and F5 have 1 Al at 1.83 Å and 5 K at 2.51 to 3.07 Å. F3 and F7 have 1 Al at 1.79 to 1.82 Å and 5 K (1 at 2.41 to 2.50 and 4 at 2.82 to 3.11 Å). F6 has 1 Al at 1.84 Å and 4 K (2 at 2.68 and 2 at 2.69 Å). The shortest K–Al distance is 3.45 Å and K–K 3.52 Å.", "Formation energy: −3.523 eV per atom, from bcc K (space group Im-3m), fcc Al (space group Fm-3m) and F₂ molecules.", "Magnetism: no moments survive from a start with parallel spins.", "Band gap (LAK): 7.47 eV, direct, at Γ."]}, "run_times": {"this_calculation": ["The learned potential PET-MAD, first guess at the structure, which DFT may not use (50 atoms): 13 s on 4 vCPUs (Intel Xeon).", "VASP, LAK single point, 2 runs (50 atoms): 12 min (32 k-points) and 13 min (3×3×3 k-mesh, spin-polarised, light settings) on 16 vCPUs (AMD EPYC).", "The learned potential PET-OMat, finite-difference Hessian to precondition DFT's relaxation (50 atoms): 13 s on 4 vCPUs (Intel Xeon).", "VASP, LAK relaxation (50 atoms, 3×3×3 k-mesh, 3 steps): 25 min on 16 vCPUs (AMD EPYC).", "VASP, LAK single point with band energies (50 atoms, 3×3×3 k-mesh, bands at 42 k-points): 54 min on 16 vCPUs (AMD EPYC).", "Together these used 28 vCPU-hours."]}}